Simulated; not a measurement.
{"formula": "LaIn2Ge2", "space_group": "P-3m1", "property": "plasma frequency and Fermi velocity", "method": {"name": "r²SCAN", "program": "The DFT code and BoltzTraP2 26.3.1", "known_error": "In our tests on 28 metals, its plasma frequencies missed the measured ones by 13% in the median and were mostly too high, most of all in the magnets Fe and FeSn, at 1.7 and 2.6 times the measured."}, "notes": ["BoltzTraP2 interpolated the bands from 1314 irreducible k-points. The sums over the Fermi surface are at 300 K, without spin–orbit coupling. The plasma frequency is Drude's, unscreened. All electrons are taken to have one mean free path λ, which isn't calculated. Correlations that make electrons heavier are left out."], "values": {"plasma_frequency_eV": 3.62, "rms_fermi_velocity_1e5_m_per_s": 5.9, "resistivity_times_mean_free_path_1e-16_ohm_m2": 24.2, "lowest_plasma_frequency_eV": 1.47, "highest_plasma_frequency_eV": 4.31, "resistivity_times_mean_free_path_along_best_axis_1e-16_ohm_m2": 17.6, "resistivity_times_mean_free_path_along_worst_axis_1e-16_ohm_m2": 92.3}, "structure": {"cell": {"a": 4.645, "c": 6.994}, "sites": [["La", "1a", 0, 0, 0], ["In", "2d", "1/3", "2/3", 0.3518], ["Ge", "2d", "1/3", "2/3", 0.7499]], "relaxed_in": "r²SCAN", "starting_structure": "a calculated one from the Alexandria database"}, "ground_state": {"method": "r²SCAN", "program": "dft", "energy_above_hull_meV_per_atom": 8, "magnetic_order": "none"}, "notes_on_the_results": {"notes": ["The plasma frequency is 4.31 eV in the ab plane and 1.47 along c, with a root mean square of 3.62. On their own k-mesh, these sums have 0.38 states per eV and atom at the Fermi level.", "The resistivity times λ is 17.6 × 10⁻¹⁶ Ω m² in the ab plane and 92.3 along c, with a harmonic mean of 24.2."]}, "run_times": {"this_property": ["r²SCAN single point with band energies, 2 runs (5 atoms, 450 k-points): 11 s (bands at 80 k-points) and 16 s (bands at 198 k-points) on 4 vCPUs (AMD EPYC).", "r²SCAN single point with band energies, 5 runs (5 atoms, 450 k-points): from 8 s (bands at 506 k-points) to 13 s (bands at 320 k-points) on 16 vCPUs (AMD EPYC), summing to 52 s.", "BoltzTraP2, band interpolation and Boltzmann transport, 4 runs (5 atoms, 4 bands): from 5 s (80 irreducible k-points) to 18 s (1,314 irreducible k-points) on 4 vCPUs (AMD EPYC), summing to 38 s.", "Together these used 18 vCPU-minutes."]}}